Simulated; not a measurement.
{"formula": "HfRhZn", "space_group": "Cmcm", "property": "relaxed structure and formation energy", "method": {"name": "r²SCAN", "program": "dft", "known_error": "On alloys and other crystals with few anions or none in our tests, it missed measured formation enthalpies by 0.05 eV per atom and volumes by 1.5% on average. Its competing phases and elements may have used any of our builds. Put on one zero, their energies agreed within 0.13 meV per atom in nine of ten, but about one magnetic run in fifty ended in another state."}, "notes": ["A learned potential took the relaxation's first steps, and DFT finished it. No distortion of lower symmetry was looked for, except any that an order of spins or orbitals brings, so the crystal may be unstable against one.", "The values with spin–orbit coupling rest on a further run, with no atom moved. All the others leave it out.", "The hull is built from a list of measured and predicted phases of these elements, in the same method. Most of those were relaxed by a learned potential and then loosely by DFT, which in a few left the potential's cell as it was.", "In our tests the cohesive energies of 22 transition metals missed by 0.4 eV per atom on average, and a compound carries its elements' errors in proportion.", "The states at the Fermi level are averaged over about 0.1 eV.", "The formation energy is relative to hcp Hf, fcc Rh and hcp Zn.", "Our list of phases has no other structure of this formula, so none was compared."], "structure": {"cell": {"a": 4.222, "b": 9.059, "c": 5.166}, "sites": [["Hf", "4c", 0, 0.2886, 0.25], ["Rh", "4c", 0, 0.5996, 0.25], ["Zn", "4a", 0, 0, 0]], "relaxed_in": "r²SCAN", "before_relaxation": {"source": "a calculated one from the Alexandria database", "space_group": "Cmcm", "cell": {"a": 4.274, "b": 9.071, "c": 5.202}, "sites": [["Hf", "4c", 0, 0.2894, 0.25], ["Rh", "4c", 0, 0.6014, 0.25], ["Zn", "4a", 0, 0, 0]]}}, "values": {"formation_energy_eV_per_atom": -0.742, "energy_above_hull_meV_per_atom": 0, "cohesive_energy_eV_per_atom": 5.17, "band_gap_eV": 0.0, "states_at_fermi_level_per_eV_per_atom": 0.42, "unenhanced_sommerfeld_coefficient_mJ_per_K2_per_mol_of_atoms": 0.99, "density_g_per_cm3": 11.66, "volume_Å3_per_atom": 16.46, "magnetic_order": "none", "formation_energy_with_spin_orbit_eV_per_atom": -0.744, "band_gap_with_spin_orbit_eV": 0.0, "states_at_fermi_level_with_spin_orbit_per_eV_per_atom": 0.43, "dimensions_of_bonding": 3, "is_polar": false, "nearest_neighbours_Å": {"Zn–Zn": 2.58, "Rh–Zn": 2.63, "Hf–Rh": 2.72}, "neighbours": {"Hf": "5 Rh (2 at 2.72, 2 at 2.77 and 1 at 2.82 Å), 6 Zn (2 at 2.92 and 4 at 3.13 Å) and 4 Hf at 3.41 Å", "Rh": "4 Zn at 2.63 Å and 5 Hf (2 at 2.72, 2 at 2.77 and 1 at 2.82 Å)", "Zn": "2 Zn at 2.58 Å, 4 Rh at 2.63 Å and 6 Hf (2 at 2.92 and 4 at 3.13 Å)"}, "shortest_distances_of_other_pairs_Å": {"Rh–Rh": 3.15}, "lowest_mixture_of_other_formulas": [{"formula": "HfRh2Zn", "space_group": "Fm-3m", "share_of_atoms": 0.444, "formation_energy_eV_per_atom": -0.9, "structure_is_from": "the Materials Project"}, {"formula": "HfZn2", "space_group": "Fd-3m", "share_of_atoms": 0.333, "formation_energy_eV_per_atom": -0.288, "structure_is_from": "the Materials Project"}, {"formula": "HfRh", "space_group": "Cmcm", "share_of_atoms": 0.222, "formation_energy_eV_per_atom": -0.946, "structure_is_by_analogy": true}], "energy_above_that_mixture_meV_per_atom": -36}, "notes_on_the_results": {"notes": ["The relaxed crystal is itself among the listed phases, one from Alexandria.", "No lower state came from starting with parallel or opposed spins."]}, "run_times": {"relaxation_and_ground_state": ["The learned potential PET-MAD, first guess at the structure, which DFT may not use (6 atoms): 11 s on 4 vCPUs (AMD EPYC).", "r²SCAN single point, 13 runs: from 5 s (6 atoms, 420 k-points, light settings) to 76 s (12 atoms, 192 k-points, spin-polarised, light settings) on 4 vCPUs, summing to 5.3 min.", "r²SCAN relaxation, 2 runs (6 atoms): 21 s (960 k-points, 4 steps) and 59 s (384 k-points, 6 steps) on 4 vCPUs (AMD EPYC).", "r²SCAN single point with band energies (6 atoms, 480 k-points, bands at 357 k-points): 37 s on 4 vCPUs (Intel Xeon Platinum 8259CL).", "r²SCAN single point with density of states (6 atoms, 300 k-points, 2,400-point k-mesh for the density of states): 16 s on 4 vCPUs (AMD EPYC 9R45).", "r²SCAN+SOC single point with density of states (6 atoms, 300 k-points, 2,400-point k-mesh for the density of states): 4 s on one H100 GPU.", "Together these used 31 vCPU-minutes and 4 s of an H100."]}}